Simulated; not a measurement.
{"formula": "MgNi5Sb", "space_group": "P4/mmm", "property": "magnetic ground state among collinear orders", "method": {"name": "r²SCAN", "program": "dft", "known_error": "On metals of V to Ni other than oxides and halides in our tests, it told rightly whether a magnet has a net moment or is an antiferromagnet in 82 of 96, made strong magnets' net moments 14% too large on average, and gave moments to 13 of 22 that have no magnetic order. Its competing phases and elements may have used any of our builds. Put on one zero, their energies agreed within 0.13 meV per atom in nine of ten, but about one magnetic run in fifty ended in another state."}, "notes": ["The moments are spins alone, and a site's is that within a sphere whose radius is about 0.4 of its atom's shortest bond.", "A label such as Ni1 counts that element's sites, in the structure's order.", "The values with spin–orbit coupling rest on a further run, with no atom moved and the spins started along c. All the others leave it out.", "Plain r²SCAN's moments in the antiferromagnetic metals that we tested were about right where the measured ones are large, but 1 to 2 μB too high where those are about 2 μB or less. Plain r²SCAN also gives moments, small or large, to many metals that have no magnetic order."], "caution": "Some of these results are doubtful; see the notes after them.", "structure": {"cell": {"a": 3.622, "c": 7.115}, "sites": [["Mg", "1a", 0, 0, 0], ["Ni", "1c", 0.5, 0.5, 0], ["Ni", "4i", 0, 0.5, 0.2509], ["Sb", "1d", 0.5, 0.5, 0.5]], "relaxed_in": "r²SCAN", "starting_structure": "a calculated one from the Open Quantum Materials Database"}, "values": {"magnetic_order": "antiferromagnetic", "kind_of_order_is_decided_in_this_method": false, "net_moment_μB_per_formula_unit": 0.0, "site_moments_μB": {"Ni1": [0.35, -0.35], "Ni2": [0.22, -0.22]}, "with_spin_orbit": {"sizes_of_spin_moments_μB": {"Ni": {"from": 0.24, "to": 0.38}}}, "without_it_on_the_same_k_points": {"sizes_of_spin_moments_μB": {"Ni": {"from": 0.24, "to": 0.38}}}, "list_of_orders": [{"order": "the ground state's order (spins opposed in all of the Ni2–Ni2 pairs at 3.55 Å and none at 3.58 Å)", "energy_meV_per_magnetic_atom": -3.7}, {"order": "parallel spins", "energy_meV_per_magnetic_atom": 0}, {"order": "no moments", "energy_meV_per_magnetic_atom": 2.0}]}, "ground_state": {"method": "r²SCAN", "program": "dft", "energy_above_hull_meV_per_atom": 163}, "notes_on_the_results": {"notes": ["By their coarse meshes of k-points, the list's energies can be several meV off.", "The magnetic order is undecided, since the lowest states are too close to rank with confidence. One of them has a net moment of 0.6 μB per formula unit, and the values are for another. Spins are parallel out to 2.56 Å, and opposed in all of the Ni2–Ni2 pairs at 3.55 Å and in none at 3.57 Å. The spins form (001) layers 1.8 to 3.5 Å apart, three up and three down. DFT often gives a metal weak moments that the real one lacks, so this one's may not be real.", "This is the lowest state found from 14 collinear starts. The list's distances and energies, per Ni, are from rougher runs with fewer k-points, on the structure relaxed from parallel spins. With the two compared states relaxed and with the full k-points, this state lies 3.1 meV per Ni below parallel spins."]}}